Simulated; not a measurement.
{"formula": "LiTi3S6", "space_group": "P-3m1", "property": "electric field gradients and quadrupole couplings", "method": {"name": "r²SCAN+rVV10", "program": "dft", "known_error": "In our tests on 74 crystals, 83 quadrupole couplings of various elements lay typically 10% from the measured ones, and within 25% four times in five, though small ones can be far off."}, "notes": ["The gradients are for atoms at rest. Vzz is the tensor's principal value of largest size. A coupling is the size of eQVzz/h, for the isotope's tabulated quadrupole moment Q (Stone, IAEA, INDC(NDS)-0833, 2021). A site's number counts its element's sites in the structure's order."], "caution": "Some of these results are doubtful; see the notes after them.", "structure": {"cell": {"a": 3.414, "c": 17.627}, "sites": [["Li", "1a", 0, 0, 0], ["Ti", "1b", 0, 0, 0.5], ["Ti", "2c", 0, 0, 0.1774], ["S", "2d", "1/3", "2/3", 0.092], ["S", "2d", "1/3", "2/3", 0.4203], ["S", "2d", "1/3", "2/3", 0.7446]], "relaxed_in": "r²SCAN+rVV10", "starting_structure": "a calculated one from the Materials Project"}, "values": {"sites": {"Li": {"Vzz_1e21_V_per_m2": -0.03}, "Ti1": {"Vzz_1e21_V_per_m2": -1.73, "asymmetry": 0.0, "Vzz_axis": "along c", "isotope": "49Ti", "quadrupole_coupling_size_MHz": 10.3, "highest_NQR_line_MHz": 2.21}, "Ti2": {"Vzz_1e21_V_per_m2": -2.14, "asymmetry": 0.0, "Vzz_axis": "along c", "isotope": "49Ti", "quadrupole_coupling_size_MHz": 12.8, "highest_NQR_line_MHz": 2.74}, "S1": {"Vzz_1e21_V_per_m2": -0.69, "asymmetry": 0.0, "isotope": "33S", "quadrupole_coupling_size_MHz": 1.15, "highest_NQR_line_MHz": 0.575}, "S2": {"Vzz_1e21_V_per_m2": -1.03, "asymmetry": 0.0, "isotope": "33S", "quadrupole_coupling_size_MHz": 1.72, "highest_NQR_line_MHz": 0.861}, "S3": {"Vzz_1e21_V_per_m2": -0.34, "asymmetry": 0.0, "isotope": "33S", "quadrupole_coupling_size_MHz": 0.572, "highest_NQR_line_MHz": 0.286}}}, "ground_state": {"method": "r²SCAN+rVV10", "program": "dft", "energy_above_hull_meV_per_atom": 18, "magnetic_order": "none"}, "notes_on_the_results": {"notes": ["At Li, S1, S2 and S3, a coarser mesh of k-points may change the gradient by up to a quarter, or by 0.04 × 10²¹ V/m² where it is small.", "At Li the asymmetry comes out as 0.00, and 7Li's coupling and highest NQR line as 0.031 and 0.015 MHz. Only Vzz is given as a value, and it shows only that the gradient is near zero, since in a metal so small a one may be mostly the k-mesh's noise.", "The remaining notes are on the crystal's structure and ground state.", "The crystal's relaxation moved far from the starting structure.", "The crystal lies 18 meV per atom above another structure of this formula, one built by analogy with a form of Ti₃RuS₆, in space group R-3."]}, "run_times": {"this_property": ["r²SCAN+rVV10 single point with electric field gradients, 2 runs (10 atoms): 12 s (1,444 k-points) and 15 s (2,304 k-points) on 16 vCPUs (AMD EPYC)."]}}